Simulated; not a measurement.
{"formula": "YbSe", "space_group": "Fm-3m", "property": "orbital make-up of the electronic states", "method": {"name": "r²SCAN+rVV10, with Löwdin's projections of the states", "program": "our DFT code", "known_error": "In our tests on 61 crystals, our DFT code and VASP agreed within 0.05 eV on a centre and 1 point on a share nine times in ten, but another choice of orbitals often changes a share by 10 to 60% of itself, and typically moves a centre by 0.1 eV, or by 0.3 for an early metal's d and 0.7 for a metal's p."}, "notes": ["Our DFT code projects the states on free atoms' orbitals, made orthogonal by Löwdin's method, and our own script averages over energy, so counts and shares are approximate.", "A shell's centre is the mean energy of the middle 80% of its filled states, over all its element's atoms, and its marks are the means around their 10% and 90% points. Its count includes its share of the bonds, so a formally empty shell has one too.", "Energies are from the Fermi level, and states are counted down to −12 eV, or −17 for Yb 5d and Se 4p. A shell may have gaps between its marks, so its centre is a mean and needn't be a level. Weight in a distant band can pull a mark far out, and the centre too.", "Densities of states are of both spins, and are converged to about 5%, except beside narrow peaks and in dips. Those at the Fermi level are averaged over about 0.1 eV, so beside a steep edge they take in its tail.", "Most metals' empty p shells aren't projected on, so their neighbours' counts and shares take in part of that weight.", "The d shell of Yb is wide enough to take in part of the neighbours' states, so its weight in the filled states and at the Fermi level can be too high.", "These states are calculated without spin–orbit coupling, which would split Se 4p and Yb 4f.", "The remaining notes are on the crystal's structure and ground state.", "r²SCAN binds trivalent Yb too weakly, by about 0.6 eV for each Yb atom beyond its usual error, and divalent YbCl₂ by 0.4, in our tests against measurement."], "caution": "Some of these results are doubtful; see the notes after them.", "values": {"filled_shells": {"Yb 5d": {"electrons_per_atom": 1.7, "centre_eV": null, "lower_mark_eV": null, "upper_mark_eV": -1.4}, "Yb 4f": {"electrons_per_atom": 13.8, "centre_eV": -0.25, "lower_mark_eV": -0.3, "upper_mark_eV": -0.2}, "Se 4p": {"electrons_per_atom": 4.5, "centre_eV": -4.3, "lower_mark_eV": -5.6, "upper_mark_eV": -3.5}}, "states_at_the_fermi_level_per_eV_per_atom": 0.47, "mean_states_per_eV_per_atom_in_ranges_from_the_fermi_level": {"−1.5 to 0 eV": 4.67, "−0.3 to 0 eV": 18.04, "0 to 0.3 eV": 0.15, "0 to 1.5 eV": 0.23}, "shares_at_the_fermi_level_percent": {"Yb 4f": 93, "Yb 5d": 4, "Se 4p": 3}, "states_at_the_fermi_level_per_eV_per_atom_of_its_element": {"Yb 5d": 0.036, "Yb 4f": 0.88, "Se 4p": 0.03}}, "structure": {"cell": {"a": 5.783}, "sites": [["Yb", "4a", 0, 0, 0], ["Se", "4b", 0.5, 0.5, 0.5]], "relaxed_in": "r²SCAN+rVV10", "starting_structure": "a measured one from the Crystallography Open Database"}, "ground_state": {"method": "r²SCAN+rVV10", "program": "our DFT code", "energy_above_hull_meV_per_atom": 0, "magnetic_order": "none"}, "notes_on_the_results": {"notes": ["Part of Yb 5d lies far down, among the s bands, which pull its lower mark down to −14.3 eV, and can pull its centre too, which comes out at −5.90 eV, so neither is given as a value.", "Averaged over about 0.1 eV, the curve that gives the ranges' means has 1.054 at its own Fermi level, so the figures at the Fermi level depend much on how the states are smeared and sampled.", "Within 1.5 eV of the Fermi level the density of states, per eV and atom and averaged over about 0.1 eV, is highest (30.09) at −0.25 eV. It stays above half of that from −0.38 to −0.12 eV. Unaveraged, it is under 0.002, as in a gap or a very light band, from about −2.77 to −0.52 eV.", "The remaining notes are on the crystal's structure and ground state.", "r²SCAN puts ytterbium's filled 4f states too high, which often closes a gap. In that functional the crystal's electrons nearly fill whole bands, so the real one may well be a semiconductor.", "Spin–orbit coupling takes the ground state's density of states at the Fermi level from 0.47 to 1.53 per eV per atom. So large a change may come from a sharp peak, and is then unreliable."]}, "run_times": {"this_property": ["Our DFT code, r²SCAN+rVV10 single point with density of states (2 atoms, 11×11×11 k-mesh, 20×20×20 k-mesh for the density of states): 9 s on 4 vCPUs (AMD EPYC)."]}}